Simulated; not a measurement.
{"formula": "CaO", "space_group": "Fm-3m", "property": "a first look at the mean thermal expansion and, from orthorhombic up, each axis's", "method": {"name": "quasi-harmonic phonons in a learned potential, starting from the crystal as relaxed in r²SCAN", "program": "the learned potential PET-MAD", "settings": {"potential": "PET-MAD"}, "run_in": "PET-MAD", "by_quantity": ["bulk modulus: PET-MAD, Reuss's bound at 300 K, on a structure that the potential relaxed and DFT didn't", "Grüneisen parameter, linear thermal expansion: PET-MAD, quasi-harmonic to first order, on a structure that the potential relaxed and DFT didn't, at 300 K", "heat capacity: PET-MAD, quasi-harmonic to first order, at constant pressure, on a structure that the potential relaxed and DFT didn't, at 300 K", "mean linear thermal expansion: PET-MAD, quasi-harmonic to first order, on a structure that the potential relaxed and DFT didn't"], "in_general": "The potential, not DFT, relaxes the crystal, whose phonons are calculated with it pulled and pushed. Grüneisen's relation gives the expansion, at the volume of 0 K. A potential's phonons can change erratically with strain. Which axis expands most is often wrong. The potential gives the forces and stresses. Our own scripts relax the crystal and take its compliance and force constants by finite differences, phonopy interpolates those, and the scripts sum over the modes.", "caveats": ["This first-order formula was chosen here over the full quasi-harmonic one because it matched measured expansions better, and this crystal may have been among those compared."]}, "structure": {"cell": {"a": 4.795}, "sites": [["Ca", "4a", 0, 0, 0], ["O", "4b", 0.5, 0.5, 0.5]], "relaxed_in": "r²SCAN", "starting_structure": "a measured one from the Crystallography Open Database"}, "values": {"mean_linear_thermal_expansion_at_300_K_by_a_learned_potential_in_10⁻⁶/K": 12.5, "mean_linear_thermal_expansion_from_300_to_1000_K_by_a_learned_potential_in_10⁻⁶/K": 13.9, "mean_Grüneisen_parameter_at_300_K_by_a_learned_potential": 1.54, "thermal_pressure_coefficient_at_300_K_by_a_learned_potential_in_MPa/K": 3.9, "Reuss_bulk_modulus_at_300_K_by_a_learned_potential_in_GPa": "101.7 (and 107.8 at 0 K without vibrations)", "heat_capacity_at_constant_pressure_at_300_K_by_a_learned_potential_in_J/(K·mol_of_atoms)": 21.5, "thermal_expansion_along_a_at_300_K_by_a_learned_potential_in_10⁻⁶/K": 12.5, "thermal_expansion_along_b_at_300_K_by_a_learned_potential_in_10⁻⁶/K": 12.5, "thermal_expansion_along_c_at_300_K_by_a_learned_potential_in_10⁻⁶/K": 12.5}, "notes_on_the_results": {"notes": ["Thermal expansion, quasi-harmonic to first order, in the learned potential PET-MAD, which learned r²SCAN. The potential itself relaxed the crystal, to 13.81 Å³ per atom, and every value here is for that structure, which DFT didn't relax. The phonons are on a dense mesh, with the crystal pulled and pushed a little. It leaves out electrons, spins, defects, melting and other changes of phase, and any anharmonicity beyond the modes' shift with strain.", "At 300 K the mean linear coefficient is 12.5 × 10⁻⁶/K. The mean coefficient is 4.9 at 100 K, 10.4 at 200 K, 13.3 at 400 K, 13.8 at 500 K, 14.1 at 700 K, 14.4 at 1000 K and 14.5 at 1300 K, and averages 13.9 from 300 to 1000 K. The modes and the stiffness are kept as at 0 K, so a real crystal's coefficient usually rises further when hot.", "At 300 K the coefficient is the mean Grüneisen parameter, 1.54, times the heat capacity, 2.52 J/(K cm³), over three times the bulk modulus, 104.3 GPa by Reuss's bound, all at the volume that zero-point motion gives at 0 K. The first two multiply to the thermal pressure coefficient, by which the pressure rises at fixed volume: 3.90 MPa/K.", "The lowest third of the modes, at 183 cm⁻¹ on average and with 90% of their kinetic energy on Ca, have a Grüneisen parameter of 1.33, and add 4.0 × 10⁻⁶/K to the mean coefficient. For the middle third (287 cm⁻¹, 59% on O) those are 1.96 and 5.3, and for the highest (387 cm⁻¹, 81% on O) 1.34 and 3.2.", "Zero-point motion changes the static crystal's volume by +0.88%, and warming to 300 K by a further +0.64%. That takes the bulk modulus from the static crystal's 107.8 GPa to 101.7. The heat capacity at 300 K is 21.2 J/(K·mol of atoms) at constant volume, and 21.5 at constant pressure."]}, "run_times": {"this_calculation": ["The learned potential PET-MAD, relaxation (2 atoms): 12 s on 4 vCPUs (AMD EPYC).", "The learned potential PET-MAD, relaxation, and quasi-harmonic phonons in supercells (2-atom unit cell): 39 s on 4 vCPUs (AMD EPYC).", "Together these used 3.4 vCPU-minutes."]}}